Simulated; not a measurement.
{"formula": "KNH2SO3", "space_group": "Pbcm", "property": "band gap", "method": {"name": "HSE06, without phonons or spin–orbit coupling, but for the values that name the coupling", "program": "dft"}, "notes": ["Coordinates of k are in the reciprocal axes of the conventional cell."], "values": {"band_gap_eV": 7.15, "gap_type": "indirect", "valence_top_at": "zone-boundary point k = (0.5, 0, 0)", "conduction_bottom_at": "Γ", "least_direct_gap_eV": 7.31, "least_direct_gap_at": "Γ", "band_gap_with_spin_orbit_eV": 7.15}, "structure": {"cell": {"a": 5.915, "b": 8.299, "c": 8.194}, "sites": [["K", "4c", 0.1528, 0.25, 0], ["N", "4d", 0.2122, 0.6801, 0.25], ["H", "8e", 0.2638, 0.6185, 0.1489], ["S", "4d", 0.328, 0.8622, 0.25], ["O", "4d", 0.4252, 0.3472, 0.25], ["O", "8e", 0.2421, 0.5636, 0.6005]], "relaxed_in": "r²SCAN", "starting_structure": "a calculated one from the Materials Project"}, "ground_state": {"method": "r²SCAN", "program": "dft", "energy_above_hull_meV_per_atom": 69, "band_gap_eV": 6.01, "magnetic_order": "none"}, "notes_on_the_results": {"notes": ["Spin–orbit coupling doesn't change the gap in r²SCAN on this structure, and so is taken not to change HSE06's."], "on_the_method": {"known_error": "In our tests on 19 crystals other than halides to which it gave over 6 eV, HSE06 missed the measured gap, mostly an edge of absorption, by 0.65 eV on average, and was usually too narrow."}}, "run_times": {"this_property": ["HSE06 single point (32 atoms, 16 k-points): 18 s on 16 vCPUs (AMD EPYC).", "r²SCAN+SOC single point with band energies (32 atoms, 24 k-points, with a search for the band edges over many further k-points): 23 s on 16 vCPUs (AMD EPYC).", "Together these used 11 vCPU-minutes.", "Of these, the runs added for a study of the band edges with spin–orbit coupling (methods run: r²SCAN+SOC) used 6.1 vCPU-minutes.", "A calculation may also rest on runs that weren't added for it."]}}